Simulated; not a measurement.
{"film": "amorphous InGaZnO₄ of low density (4.75 g/cm³)", "defect": "two H in an oxygen vacancy", "method": "Plane-wave PAW DFT in VASP 6.6.1, with the potentials In_d, Ga_d_GW, Zn, O and H, at 450 eV, in a periodic amorphous cell of about 72 metal atoms, made self-consistent at the one k-point (¼, ¼, ¼). Each run begins with a rough one in PBEsol, which in a charged cell gives a BRMIX warning, as it starts from neutral atoms. Every run is a single point at a structure that r²SCAN relaxed in our DFT code, in a cell that a learned potential had quenched. A defect's structure is a minimum from a search about one site. It needn't be the lowest there, nor its charge the stable one. The cell has one defect for about 100 O, and a uniform background cancels any charge. Its O are matched to the perfect film's by the least movement, which also names any vacant site, and a distance from the defect is from the nearest of that site and its H. r²SCAN and LAK are meta-GGAs, and HSE06 is a screened hybrid. A shift is a core electron's binding energy, as XPS sees it, less its element's mean in the perfect cell. An initial-state shift has no hole, and is that of the depth of r²SCAN's 1s level, for the metals too. A shift with the hole comes from the cost in total energy of taking an electron from one atom's O 1s, In 3d, Ga 2p or Zn 2p shell and out of the cell, while the valence electrons relax, without spin, and the atoms and the other core electrons are held. That cost less the 1s level's depth is set against its mean over eight O, or two atoms of that metal, drawn at random from the perfect cell, and the difference is added to the initial-state shift. A defect's cell is aligned with the perfect one on the levels of the half of the atoms that lie furthest from the defect. The atoms described are any hydroxyl's O, the nearest metal to any H on metal and, where electrons are trapped, the nearby metal or pair of metals whose spheres gain most s electrons in r²SCAN. Beside an H, those must also match the metals that hold the electrons in our DFT code. If that leaves no O or no metal, the most changed one is added, which is that within 4 Å whose 1s level the defect moves most, up or down. In, Ga and Zn count as bonded to O within 2.65, 2.35 and 2.5 Å, and to H within 2.45, 2.2 and 2.25, and H to O within 1.3.", "film's_making": "The film is modelled by 8 cubic, periodic and stoichiometric cells of 168 atoms, with no surface and no hydrogen of their own. A learned potential cooled each from a melt, at 10 K/ps from 1,900 to 700 K, in a swollen box that it then released, which left it less dense, with wider voids. r²SCAN relaxed the cells to zero pressure, though a cube keeps a shear stress of about 1 GPa, and aged them: it put a vacancy (neutral, and +2) or a proton at each O, or a hydride beside each metal atom, relaxed, undid that and relaxed again, and kept any form that was over 0.04 eV lower with no O–O or metal–metal bond. A wider search can still find lower ones. A sputtered or ALD film isn't made so, and its structure may differ.", "known_errors": "An initial-state shift can have the wrong sign beside a defect: in our first 450 or so defects, r²SCAN's hole added 0.4 to 1.0 eV at a hydroxyl, and took 0.3 to 1.0 eV from a metal with trapped electrons, 0.2 ± 0.1 from a hydride's metal and 0.1 ± 0.2 from an O beside a vacancy. Beside a charged defect that was alone, with no free carriers, the shifts would be roughly 0.2 eV higher for each positive charge and lower for each negative one, which can be 100% of them, and that isn't added. The few drawn atoms leave the zero of the shifts with a hole unsure by about 0.04 eV, or 8% of a shift of 0.5 eV. In five defects' cells, a cutoff of 600 eV or four k-points moved r²SCAN's shifts by at most 0.01 eV, or 2% of their mean size. Between gases, such shifts were within about 5% of those of PySCF with all electrons, though each metal had only two or three gases. No larger cell was tried, and no second code has repeated a film.", "lab_check": "Against hydroxyls' measured O 1s shifts in eight crystalline hydroxides and oxyhydroxides, r²SCAN's were 14% (0.16 eV) off on average, mostly too small, which passes our bar of 25%. LAK's and HSE06's were 12% off. In amorphous InGaZnO₄, ZnGa₂O₄ and ZnAl₂O₄, seven separations of O 1s from a metal's line, less the same in that metal's own oxide, were 92% (0.23 eV) off in r²SCAN, which misses that bar, though the sources themselves scatter by 0.1 to 0.3 eV. The shifts of metal–metal bonds in GaSe and InSe had the right sign and were 33% too small, but are too few for a test. No shift at a vacancy or a hydride was checked.", "series": "XPS shifts: pairs of H in oxygen vacancies in amorphous InGaZnO₄ of low density (4.75 g/cm³)", "cell": {"name": "cell 7, site 148", "atoms_with_no_defect": "In24 Ga24 Zn24 O96", "side_Å": 13.74, "film's_density_g/cm³": 4.75}, "charge": "+2", "hydrogen_is": "one H on metal and a hydroxyl", "metals_about_the_vacant_site_in_the_perfect_film": "InGaZn", "atoms_within_4_Å_of_the_defect_or_described_below,_by_their_numbers_in_this_cell,_xyz_in_Å": "the vacant site: 0.25 -0.10 0.17; H 167: 0.00 0.00 0.00; H 168: -2.44 0.87 1.44; O 123: -2.56 -0.07 1.25; Ga 44: -1.43 -0.82 -0.04; In 17: 1.56 0.26 -1.40; Zn 52: 2.10 -0.75 1.86; O 136: 0.09 -1.13 -2.41; In 1: -4.15 -0.94 2.53; O 78: 0.62 -1.89 2.21; O 125: -2.38 -0.43 -1.58; O 164: 2.69 1.50 -0.15; O 162: -1.44 -2.60 0.46; O 90: -5.31 0.74 2.32; Ga 24: 0.34 -3.11 0.84; O 72: -3.63 0.33 4.30; O 91: 1.43 -2.93 -0.58; O 86: -0.72 0.03 3.97; O 102: 1.95 0.90 2.78; Ga 25: -2.01 1.07 4.73; Zn 48: -1.02 -1.74 3.35; O 153: 1.21 1.48 -3.02; O 151: 3.60 -1.29 0.94; O 117: 3.00 -1.08 -2.03; O 99: -1.69 2.85 4.47; Ga 46: -1.62 -1.21 -3.10; In 21: -4.38 0.13 -1.65; Ga 37: -5.09 1.50 4.00; O 144: -2.83 -2.38 3.42; O 75: -5.78 -0.34 -0.17; In 23: 1.50 -2.60 -2.67", "atoms": [{"line": "O 1s of atom 123", "is": "a hydroxyl's O", "neighbours_(and_how_many_O_each_metal_has)": "Ga at 1.88 Å (3 O), In at 2.21 Å (6 O); H at 0.964 Å", "from_the_defect_Å": 0.96, "in_the_perfect_film": "Ga at 1.84 Å (4 O), In at 2.11 Å (6 O), In at 2.20 Å (5 O)", "moved_from_there_Å": 0.65, "initial-state_shift_in_r²SCAN_eV": 1.42, "of_which_the_change_from_the_perfect_film_eV": 1.58, "shift_with_the_hole_eV": {"r²SCAN": 2.37, "LAK": 2.52, "HSE06": 2.41}}, {"line": "Ga 2p of atom 44", "is": "the nearest metal to an H on metal", "neighbours": "O at 1.85, 1.85 and 1.88 Å; H at 1.64 Å; nearest metal Ga at 3.03 Å", "from_the_defect_Å": 1.64, "in_the_perfect_film": "O at 1.83, 1.84, 1.87 and 1.90 Å; nearest metal In at 3.02 Å", "moved_from_there_Å": 0.13, "initial-state_shift_in_r²SCAN_eV": 1.11, "of_which_the_change_from_the_perfect_film_eV": 1.01, "shift_with_the_hole_eV": {"r²SCAN": 0.97, "LAK": 1.04, "HSE06": 1.01}}], "other_atoms_within_4_Å": {"columns": "the atom (and its neighbours), its distance from the defect in Å, its initial-state shift in r²SCAN, and the change in that from the perfect film, in eV", "rows": ["In 17 (4 O and 1 H, was 5 O) 2.07 0.92 0.83", "Zn 52 (3 O, was 4 O) 2.59 0.34 0.86", "O 136 (In2Ga, was In2Ga2) 2.66 0.36 0.01", "In 1 (6 O) 2.71 0.00 0.20", "O 78 (GaZn2, was Ga2Zn2) 2.74 0.11 0.04", "O 125 (InGa2) 2.89 0.91 0.81", "O 164 (In2Ga) 2.94 0.47 0.39", "O 162 (Ga2Zn) 3.00 0.77 0.30", "O 90 (InGa2) 3.01 -0.12 0.13", "Ga 24 (4 O) 3.09 0.10 -0.06", "O 72 (InGa2) 3.15 -0.05 0.08", "O 91 (In2Ga) 3.16 -0.09 0.03", "O 86 (Ga2Zn) 3.17 0.23 -0.01", "O 102 (GaZn2) 3.27 0.09 0.26", "Ga 25 (4 O) 3.33 -0.20 0.06", "Zn 48 (4 O) 3.53 -0.03 -0.09", "O 153 (In2Ga) 3.57 0.59 0.38", "O 151 (InZn2) 3.63 -0.29 0.34", "O 117 (In3Zn) 3.66 0.14 0.14", "O 99 (GaZn2) 3.69 -0.04 0.02", "Ga 46 (4 O) 3.70 0.57 0.28", "In 21 (4 O, was 5 O) 3.73 0.12 0.51", "Ga 37 (4 O) 3.74 -0.71 -0.01", "O 144 (In2Zn2) 3.82 0.32 0.07", "O 75 (In2Ga) 3.90 0.02 0.40", "In 23 (5 O) 3.98 0.20 0.01"]}, "initial-state_shifts_in_r²SCAN_of_the_cell's_94_O_other_than_a_hydroxyl's": {"mean_change_from_the_perfect_film_of_the_16_within_4_Å_eV": 0.21, "greatest_eV": {"here": 1.12, "at_the_same_sites_in_the_perfect_film": 0.76}, "number_over_+0.8_eV": {"here": 3, "at_the_same_sites_in_the_perfect_film": 0}}, "rough_addition_to_the_shifts_beside_the_defect_if_it_were_alone,_with_no_background_or_free_carriers,_as_a_point_charge_in_the_film's_calculated_static_permittivity_eV": 0.61, "mean_seconds_for_one_hole_on_16_vCPUs,_with_the_last_two_starting_from_r²SCAN's_orbitals": {"the start in PBEsol": 324, "r²SCAN": 526, "LAK": 544, "HSE06": 2812}, "run_times": ["r²SCAN ground state, with core levels and field gradients, in VASP, 2 runs (168 to 169 atoms): 833 to 931 s each on 16 vCPUs (AMD EPYC).", "single points with a core hole in r²SCAN, then LAK, then HSE06, in VASP, 2 runs (169 atoms): 4,174 to 4,244 s each on 16 vCPUs (AMD EPYC).", "LAK ground state, with core levels and field gradients, in VASP (169 atoms): 774 s on 16 vCPUs (Intel Xeon).", "HSE06 ground state, with core levels and field gradients, in VASP (169 atoms): 2,492 s on 16 vCPUs (Intel Xeon)."]}